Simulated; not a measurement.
{"formula": "BaBiS2F", "space_group": "P4/nmm", "property": "phonon spectrum", "method": {"name": "harmonic phonons by finite displacements in r²SCAN+rVV10", "program": "Our DFT code for the forces and phonopy 4.13 for the interpolation, with our own scripts for the force constants and sums", "known_error": "In our tests of r²SCAN, 11 of 136 crystals with a measured structure had an imaginary mode, and in 7 crystals whose lowest mode was at 20i to 73i cm⁻¹, VASP's lay within 9 cm⁻¹ of it."}, "notes": ["The force constants are from frozen waves at 8 distinct wavevectors, on a superlattice that is at least 11 Å across.", "The LO–TO splitting is from Born charges and ε∞ found by perturbation theory in our DFT code with r²SCAN.", "The optical frequencies at Γ are without the shift of the longitudinal modes.", "The zone's boundary is listed only where a wave doubles the cell.", "The dispersion's lines are in the reciprocal axes of the conventional cell, and run from Γ up to the wave that doubles the primitive cell. A point with * is interpolated, which is least sure for the lowest branches, and can make a real mode imaginary. At ζ = 0 the longitudinal modes have their shift for that direction.", "A negative frequency is an imaginary one.", "The vibrations are calculated without spin–orbit coupling, which can shift them with such heavy atoms.", "The remaining notes are on the crystal's structure and ground state.", "The ground state's two gaps alone don't show whether spin–orbit coupling has inverted the bands.", "Without spin–orbit coupling, the gap in r²SCAN+rVV10 of a compound of Pb, Bi or Po can be far wider than the real one, as it is in PbTe and Bi₂Te₃.", "With spin–orbit coupling a gap in r²SCAN+rVV10 is usually too narrow, unless the bands are inverted, so it needn't be nearer the real one than the gap without."], "caution": "Some of these results are doubtful; see the notes after them.", "values": {"has_imaginary_modes": true, "most_imaginary_frequency_cm-1": -119, "most_imaginary_at": "Z", "highest_frequency_cm-1": 374, "optical_frequencies_at_gamma_cm-1": [-119, -119, -115, -115, 34, 34, 44, 44, 64, 65, 75, 75, 127, 142, 145, 178, 178, 182, 182, 213, 213, 222, 276, 276, 278, 370, 371], "highest_longitudinal_frequency_at_gamma_cm-1": 374, "frequencies_at_zone_boundary_cm-1": {"Z": [-119, -119, -115, -115, 18, 18, 25, 25, 38, 40, 46, 46, 75, 75, 80, 132, 141, 165, 179, 179, 182, 182, 213, 213, 222, 276, 276, 369, 371, 373], "M": [-89, -89, -89, -89, 59, 59, 80, 80, 81, 81, 90, 90, 96, 96, 124, 124, 130, 130, 191, 191, 198, 198, 203, 203, 233, 233, 303, 303, 333, 333], "A": [-89, -89, -89, -89, 59, 59, 81, 81, 83, 83, 87, 87, 97, 97, 123, 123, 130, 130, 191, 191, 198, 198, 202, 202, 233, 233, 303, 303, 333, 333], "X": [41, 41, 54, 54, 77, 77, 88, 88, 105, 105, 119, 119, 150, 150, 169, 169, 185, 185, 200, 200, 218, 218, 238, 238, 246, 246, 278, 278, 326, 326], "R": [41, 41, 59, 59, 70, 70, 88, 88, 105, 105, 124, 124, 148, 148, 169, 169, 185, 185, 200, 200, 218, 218, 238, 238, 246, 246, 278, 278, 326, 326]}, "dispersion_cm-1": {"(ζ, 0, 0)": {"ζ = 0": [-119, -115, -115, 0, 0, 0, 34, 34, 42, 44, 64, 65, 75, 75, 127, 142, 145, 155, 178, 182, 182, 184, 213, 222, 251, 276, 276, 278, 370, 371], "ζ = 1/4*": [-71, -57, 35, 41, 56, 60, 78, 80, 81, 94, 104, 108, 117, 123, 123, 134, 167, 177, 177, 191, 192, 213, 224, 225, 248, 261, 267, 280, 343, 347], "ζ = 1/2": [41, 41, 54, 54, 77, 77, 88, 88, 105, 105, 119, 119, 150, 150, 169, 169, 185, 185, 200, 200, 218, 218, 238, 238, 246, 246, 278, 278, 326, 326]}, "(ζ, ζ, 0)": {"ζ = 0": [-119, -115, -115, 0, 0, 0, 34, 34, 42, 44, 64, 65, 75, 75, 127, 142, 145, 155, 178, 182, 182, 184, 213, 222, 251, 276, 276, 278, 370, 371], "ζ = 1/4": [-88, -86, 51, 55, 57, 58, 71, 75, 78, 82, 96, 106, 109, 120, 130, 138, 185, 188, 188, 193, 203, 204, 205, 228, 240, 251, 281, 299, 334, 342], "ζ = 1/2": [-89, -89, -89, -89, 59, 59, 80, 80, 81, 81, 90, 90, 96, 96, 124, 124, 130, 130, 191, 191, 198, 198, 203, 203, 233, 233, 303, 303, 333, 333]}, "(0, 0, ζ)": {"ζ = 0": [-119, -119, -115, -115, 0, 0, 0, 34, 34, 44, 44, 65, 74, 75, 75, 127, 145, 164, 178, 178, 182, 182, 213, 213, 222, 276, 276, 370, 370, 374], "ζ = 1/6*": [-119, -119, -115, -115, 7, 7, 13, 32, 32, 45, 45, 61, 75, 75, 77, 128, 144, 165, 178, 178, 182, 182, 213, 213, 222, 276, 276, 370, 371, 374], "ζ = 1/4*": [-119, -119, -115, -115, 11, 11, 20, 30, 30, 45, 45, 56, 75, 75, 78, 129, 144, 165, 179, 179, 182, 182, 213, 213, 222, 276, 276, 369, 371, 373], "ζ = 1/2": [-119, -119, -115, -115, 18, 18, 25, 25, 38, 40, 46, 46, 75, 75, 80, 132, 141, 165, 179, 179, 182, 182, 213, 213, 222, 276, 276, 369, 371, 373]}}, "density_of_states": {"bin_width_cm-1": 20, "percent_of_modes": [0, 3, 7, 9, 10, 5, 9, 4, 5, 11, 6, 5, 4, 3, 4, 1, 5, 2, 0], "percent_imaginary": 6.4}, "mean_frequency_cm-1": null, "zero_point_energy_meV_per_atom": null, "vibrational_entropy_J_per_K_mol_atoms": null, "isochoric_heat_capacity_J_per_K_mol_atoms": null}, "structure": {"origin_choice": 2, "cell": {"a": 4.143, "c": 14.242}, "sites": [["Ba", "2c", 0.25, 0.25, 0.112], ["Bi", "2c", 0.25, 0.25, 0.6244], ["S", "2c", 0.25, 0.25, 0.3909], ["S", "2c", 0.25, 0.25, 0.7979], ["F", "2a", 0.75, 0.25, 0]], "relaxed_in": "r²SCAN+rVV10", "starting_structure": "a calculated one from the Alexandria database"}, "ground_state": {"method": "r²SCAN+rVV10", "program": "our DFT code", "energy_above_hull_meV_per_atom": 26, "magnetic_order": "none"}, "notes_on_the_results": {"notes": ["There are imaginary modes at 6 of the 8 wavevectors that were calculated. The lowest calculated mode is 119i cm⁻¹ at Z. It has 83% of its kinetic energy on S and 17% on Bi, and moves the atoms mostly perpendicular to c. S moves furthest. So the crystal would distort at 0 K, unless zero-point motion prevents it. Heat can make such a structure stable, which harmonic phonons can't show.", "The sums over the modes don't count as values, since they need every mode to be real. With every imaginary mode, which is 6.4% of all, taken as a real one of the same size, the sums over the zone give a mean frequency of 156 cm⁻¹, a zero-point energy of 29.1 meV per atom, and at 298 K an entropy of 37.4 and a heat capacity of 23.5 J/(K·mol of atoms)."]}, "run_times": {"this_property": ["Our DFT code, r²SCAN+rVV10 single point (10 atoms, 128 k-points): 8 s on 4 vCPUs (AMD EPYC).", "Our DFT code, r²SCAN+rVV10 single point, 41 runs: from 8 s (10 atoms, 128 k-points) to 85 s (40 atoms, 32 k-points) on 16 vCPUs (AMD EPYC), summing to 17 min.", "Our DFT code, r²SCAN DFPT permittivity and Born charges with their ground state (10 atoms, 128 k-points, 432-point k-mesh for the density and further k-points of its own for the field's response): 33 s on 16 vCPUs (AMD EPYC).", "phonopy, phonon spectrum and thermal properties from given force constants (10 atoms): 3 s on 4 vCPUs (AMD EPYC).", "phonopy, phonon density of states from given force constants (10 atoms): 2 s on 4 vCPUs (AMD EPYC).", "phonopy, phonon dispersion from given force constants (10 atoms): 2 s on 4 vCPUs (AMD EPYC).", "Together these used 4.8 vCPU-hours."]}}